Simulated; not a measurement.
{"step": "Sc(Me-amd)Cp2* → Sc(cyclo[CCHCHCHCH])(Me-amd)(Cp)* + H*", "abbreviations": {"Me-amd": "N,N'-dimethylacetamidinate, C4H9N2", "Cp": "cyclopentadienyl, C5H5"}, "face": "ScSi(010)", "about": "Part of a network of reactions for the thermal atomic layer deposition of ScSi on itself. The slab was cut from the crystal at rev-vdW-DF2's lattice (a = 3.975, b = 9.870, c = 3.658 Å), and is 7.6 Å thick, with its lowest 50% of atoms held and Sc and Si outermost. In rev-vdW-DF2 it had the lowest surface energy of 26 endings of 9 low-index faces that aren't polar, each in its smallest cell, at chemical potentials midway between those of the film's equilibria with its two neighbouring solids. In rev-vdW-DF2's tests of this slab with Cl, CO and an adatom, a finer k-mesh than the energies' moved an energy of adsorption by up to 0.01 eV (0.6%), a wider cell (where the site was the same) by 0.007 eV (0.3%), and more held layers by 0.02 eV (1.1%), where the percentages are of those energies' mean size. Its low work function can bring the program's warning of density in the vacuum, but 7.5 Å more vacuum moved the energies of HN(CH₃)₂, CH₃ and Br by at most 0.001 eV (0.1% of their binding).", "method": "Plane-wave PAW DFT in our DFT code. rev-vdW-DF2 made the structures and vibrations, from starts that learned potentials proposed, and r²SCAN+rVV10, optB88-vdW and RPBE are single points on those structures. optB88-vdW is close kin to rev-vdW-DF2, so their agreement shows little, and RPBE has no dispersion, so it binds large fragments too weakly. A star marks what is adsorbed. Each fragment is alone in its cell on a clean face, where a film that grows is crowded and rough. Energies are electronic, with no zero-point energy unless they say so. The slab is Sc44Si44, with its lowest 44 atoms held, in a cell of 1.60 nm² by 27.5 Å, with a dipole correction. Its k-mesh is 2×2 shifted for structures and 2×2 shifted for energies, which are extrapolated from a Gaussian smearing of 0.2 eV. Each energy had a search for lower electronic states. rev-vdW-DF2's also tested for a magnet, and the other methods have spin only where it found one. Wavenumbers are with the slab held still, so by the reduced mass the stretch of a bond to one of its atoms is too low, by up to about half where that atom is much the lighter. Reactants and products are each at their lowest found, and apart, from runs that aren't among those timed here. For a metal complex that any cycle doses, a whole silane, H2, O2, O3 and N2O, that is only among the forms in which it lands from the gas. Free molecules and solids were relaxed in rev-vdW-DF2 too, in cells and meshes of their own, and each method has one cutoff for them and the slab. Atoms count as bonded within 1.22 times the sum of their covalent radii plus 0.1 Å, and hollows of different stacking aren't told apart.", "search": "The learned potential PET-MAD began 18 scans and 40 guesses with the bonds half made, and refined the lowest, which it also tried at 24 other places. Another learned potential climbed from 32 copies of the lowest tops. DFT tried 2 of the lowest paths, and a lower one may exist. Moves between sites and conformers are taken to be faster than the step. One calculator jumped between all these structures, which is the likely cause of any warning on its trajectory's energy.", "known_errors": ["Against 15 barriers of small molecules on Ru, Rh, Ir and NiAl, derived from measurements (three are those of functionals that match molecular beams, one of them RPBE), the mean absolute error was 0.41 eV (46% of the mean size) in rev-vdW-DF2, 0.50 (55%) in r²SCAN+rVV10, 0.35 (39%) in optB88-vdW and 0.16 (18%) in RPBE. On average rev-vdW-DF2 put the 7 from the gas 0.56 eV (77%) too low, the 5 splittings on the surface 0.29 eV (31%) too low and the 3 recombinations 0.28 eV (22%) too high. In rev-vdW-DF2, 29 differences between them of over 0.2 eV (0.87 on average) were 58% off, and 86% had the right sign. So rev-vdW-DF2 missed our pass mark (0.2 eV and 25%, with differences under 50% off and 85% right in sign). RPBE met it. Trends between faces are barely tested. No measured case had a halogen, a precursor or a large ligand, or was on Mo or a silicide.", "In all 26 whole reactions that were checked against tabulated enthalpies (of metal halides, carbonyls and RuO₄), all four methods put the way from the gaseous precursor to the film too far uphill, by a mean 1.6 to 1.9 eV a molecule (47% to 57% of the mean size). Their spread doesn't show this error, and how it's shared among the steps is unknown.", "A random 162 steps were searched again on PET-MAD alone, about three times as hard and from another seed. In rev-vdW-DF2 its top was over 0.1 eV lower (about 14% of a typical barrier) in 24, and that much higher in 11. Only 10 of the lower ones were converged saddles that lead to the products, and those were at most 0.5 eV lower.", "As a test of the program alone, VASP made r²SCAN+rVV10 single points on the same structures for 1099 steps of smaller fragments without spin. Its barriers differed from our DFT code's by a mean 0.004 eV (0.6% of their mean size), and by at most 0.03."], "outcome": "The top is a saddle that was converged on DFT's forces, with a negative curvature along its mode. DFT relaxations from its two sides gave the structures before and after it. Those could stop at 0.05 eV/Å, so either may be a shelf and no true minimum.", "top_above_the_reactants_eV": {"rev-vdW-DF2": 0.94, "r²SCAN+rVV10": 0.99, "optB88-vdW": 0.95, "RPBE": 0.95, "range": "0.05 eV, 5% of their mean size (0.05 eV without RPBE)"}, "top_above_the_free_molecule_eV": {"rev-vdW-DF2": -1.68, "r²SCAN+rVV10": -1.68, "optB88-vdW": -1.85, "RPBE": 1.01, "range": "2.86 eV, 184% of their mean size (0.17 eV without RPBE)", "signs": "differ, but only by RPBE's"}, "reaction_energy_eV": {"rev-vdW-DF2": -0.24, "r²SCAN+rVV10": -0.31, "optB88-vdW": -0.29, "RPBE": -0.32, "range": "0.08 eV, 28% of their mean size (0.07 eV without RPBE)", "signs": "agree"}, "rates": {"about": "By transition-state theory, at kT/h over the highest in free energy of the top and the two sides, with no tunnelling, diffusion or count of equivalent paths. Where two fragments meet, a constant is per site, and is to be multiplied by both coverages. The adsorbate's atoms vibrate harmonically on a rigid slab, with imaginary modes and those under 50 cm⁻¹ raised to that, which understates the entropy of what is loosely bound.", "°C": [200, 300, 400], "forward": {"rev-vdW-DF2_zero_point_change_to_the_top_eV": -0.18, "rev-vdW-DF2_prefactor_over_the_top_at_300_°C_per_s": "1.4e+13", "log10_rate_constant_per_s": {"rev-vdW-DF2": [5.0, 6.5, 7.5], "r²SCAN+rVV10": [4.4, 6.0, 7.1], "optB88-vdW": [4.9, 6.4, 7.5], "RPBE": [4.9, 6.4, 7.5], "range": [0.6, 0.5, 0.4], "range_without_RPBE": [0.6, 0.5, 0.4]}}, "backward": {"rev-vdW-DF2_zero_point_change_to_the_top_eV": -0.05, "rev-vdW-DF2_prefactor_over_the_top_at_300_°C_per_s": "8.0e+12", "log10_rate_constant_per_s": {"rev-vdW-DF2": [0.8, 3.0, 4.5], "r²SCAN+rVV10": [-0.5, 1.9, 3.6], "optB88-vdW": [0.1, 2.4, 4.0], "RPBE": [-0.1, 2.2, 3.8], "range": [1.3, 1.1, 0.9], "range_without_RPBE": [1.3, 1.1, 0.9]}}, "from_the_gas": {"about": "Of an ideal gas that is trapped at every collision, and then either leaves or takes this step, on 15 sites a nm².", "collisions_per_site_and_s_at_10_Pa": [5000.0, 4500.0, 4200.0], "log10_chance_per_collision": {"rev-vdW-DF2": [0.0, 0.0, 0.0], "r²SCAN+rVV10": [0.0, 0.0, 0.0], "optB88-vdW": [0.0, 0.0, 0.0], "RPBE": [-17.9, -16.2, -15.0], "range": [17.9, 16.2, 15.0], "range_without_RPBE": [0.0, 0.0, 0.0]}}}, "in_rev-vdW-DF2": {"apart": {"Sc(Me-amd)Cp2*": "Sc to 4 Sc and 1 Si; N to 1 Sc (×2); C to 1 Sc (×5); H to 1 Sc; C to 2 Sc", "Sc(cyclo[CCHCHCHCH])(Me-amd)(Cp)*": "Sc to 4 Sc and 1 Si; N to 1 Sc (×2); C to 1 Sc (×6); H to 1 Sc", "H*": "H to 2 Sc"}, "along_the_path": {"before": {"eV_against_the_top_on_the_structures_mesh": -0.94, "parting_C23–H24_Å": 1.11, "bonded": "Sc to 4 Sc and 1 Si; N to 1 Sc (×2); C to 1 Sc (×5); H to 1 Sc; C to 2 Sc"}, "top": {"eV_against_the_top_on_the_structures_mesh": 0.0, "parting_C23–H24_Å": 1.67, "bonded": "Sc to 4 Sc and 1 Si; N to 1 Sc (×2); C to 1 Sc (×6); H to 2 Sc"}, "after": {"eV_against_the_top_on_the_structures_mesh": -0.35, "parting_C23–H24_Å": 2.46, "bonded": "Sc to 4 Sc and 1 Si; N to 1 Sc (×2); C to 1 Sc (×6); H to 2 Sc"}}, "at_the_top": {"bonds_to_the_slab_Å": {"Sc1–Si(s)": [2.74], "Sc1–Sc(s)": [3.32, 3.33, 3.64, 3.65], "N6–Sc(s)": [2.26], "N12–Sc(s)": [2.27], "C23–Sc(s)": [2.26], "H24–Sc(s)": [1.99, 2.28], "C27–Sc(s)": [2.63], "C29–Sc(s)": [2.66], "C31–Sc(s)": [2.66], "C33–Sc(s)": [2.6], "C35–Sc(s)": [2.55]}, "own_bonds_Å": {"Sc1–N6": 2.47, "C2–N6": 1.47, "Sc1–C7": 2.52, "N6–C7": 1.35, "C7–C8": 1.5, "Sc1–N12": 2.36, "C7–N12": 1.36, "N12–C13": 1.46, "Sc1–C17": 2.54, "Sc1–C19": 2.58, "C17–C19": 1.42, "Sc1–C21": 2.46, "C19–C21": 1.42, "Sc1–C23": 2.32, "C21–C23": 1.44, "Sc1–C25": 2.39, "C17–C25": 1.42, "C23–C25": 1.43, "C27–C29": 1.41, "C29–C31": 1.43, "C31–C33": 1.4, "Sc1–C35": 2.78, "C27–C35": 1.42, "C33–C35": 1.44, "Sc1–H36": 2.23}, "bader_charge_e": -1.61, "bader_charges_e": {"Sc1": 1.52, "C2": 0.31, "N6": -1.23, "C7": 0.86, "C8": 0.01, "N12": -1.22, "C13": 0.31, "C17": -0.16, "C19": -0.15, "C21": -0.19, "C23": -0.46, "C25": -0.17, "C27": -0.11, "C29": -0.19, "C31": -0.12, "C33": -0.13, "C35": -0.26}, "work_function_eV": {"clean": 2.94, "with_it": 2.82}, "d_band_centre_of_the_bonded_atoms_when_clean_eV": 1.38, "largest_move_of_a_slab_atom_Å": 0.54, "wavenumbers_cm-1": "1003i 56 69 70 85 97 109 120 124 129 144 156 167 172 182 188 203 210 224 229 256 277 289 298 313 326 333 382 410 470 513 576 579 585 585 593 651 705 750 757 765 766 797 799 811 820 829 832 854 869 923 939 960 978 993 1004 1014 1020 1033 1039 1063 1068 1078 1104 1105 1119 1123 1126 1140 1183 1217 1280 1327 1334 1338 1349 1362 1364 1373 1397 1402 1403 1405 1414 1420 1431 1443 1445 1465 1469 2868 2880 2890 2914 2922 2935 2959 2965 2970 3022 3066 3090 3104 3109 3119 3132 3188 3197", "structure_Å": "Sc1 0.00 0.00 2.32; C2 3.51 -0.08 3.02; H3 3.22 0.49 3.92; H4 4.01 0.63 2.33; H5 4.28 -0.82 3.30; N6 2.38 -0.68 2.32; C7 1.74 -1.71 2.93; C8 2.25 -2.29 4.22; H9 1.47 -2.80 4.79; H10 2.70 -1.52 4.86; H11 3.04 -3.03 4.00; N12 0.70 -2.25 2.26; C13 0.08 -3.44 2.86; H14 0.81 -4.26 2.97; H15 -0.71 -3.82 2.19; H16 -0.39 -3.24 3.84; C17 -1.35 -0.70 4.35; H18 -0.99 -1.34 5.15; C19 -1.38 0.71 4.38; H20 -1.02 1.34 5.19; C21 -1.99 1.15 3.17; H22 -2.18 2.18 2.88; C23 -2.32 0.02 2.35; H24 -3.69 -0.27 1.43; C25 -1.95 -1.12 3.13; H26 -2.12 -2.14 2.80; C27 2.31 3.06 2.65; H28 3.27 2.55 2.64; C29 2.12 4.42 2.36; H30 2.92 5.18 2.27; C31 0.75 4.73 2.57; H32 0.30 5.72 2.47; C33 0.09 3.56 2.96; H34 -0.95 3.50 3.23; C35 1.05 2.49 2.97; H36 0.94 1.58 3.58; Si(s) 0.28 0.29 -0.39; Sc(s) 0.78 3.06 0.51; Sc(s) 2.93 -0.34 0.16; Sc(s) -2.45 0.63 0.17; Sc(s) 0.07 -2.48 0.09; Sc(s) -5.18 -1.33 0.07"}}, "notes": ["Whatever has over nine atoms other than H is in a wider cell than the rest. Each energy is taken against its own cell's clean slab."], "doubts": ["Some of these results are doubtful; see the notes after them."], "notes_on_the_results": {"doubts": ["Sc(Me-amd)Cp2* has a ring that lies on the slab, and holds its Sc by only one carbon, so it's well on the way to splitting.", "Sc(cyclo[CCHCHCHCH])(Me-amd)(Cp)* has a ring that lies on the slab, and holds its Sc by only one carbon, so it's well on the way to splitting."]}, "run_times": ["a search for a fragment's poses with the learned potential PET-MAD (124 atoms): 2,016 s on 16 vCPUs (Intel Xeon).", "a search for a step's saddles with the learned potential PET-MAD (124 atoms): 1,144 s on 16 vCPUs (AMD EPYC).", "rev-vdW-DF2 search for a saddle and its ends in our DFT code, with the learned potential PET-MAD choosing the steps (124 atoms): 1,180 s on 16 vCPUs (Intel Xeon).", "rev-vdW-DF2 relaxation of a slab in our DFT code (88 atoms): 95 s on 16 vCPUs (Intel Xeon).", "rev-vdW-DF2 single point on a slab in our DFT code, with a search for lower electronic states, 3 runs (88 to 124 atoms): 34 to 345 s each on 16 vCPUs (AMD EPYC).", "r²SCAN+rVV10 single point on a slab in our DFT code, with a search for lower electronic states, 2 runs (88 to 124 atoms): 173 to 511 s each on 16 vCPUs (Intel Xeon).", "optB88-vdW single point on a slab in our DFT code, with a search for lower electronic states, 2 runs (88 to 124 atoms): 49 to 98 s each on 16 vCPUs (AMD EPYC, Intel Xeon).", "RPBE single point on a slab in our DFT code, with a search for lower electronic states, 2 runs (88 to 124 atoms): 48 to 116 s each on 16 vCPUs (Intel Xeon).", "searches for saddles and their ends with a learned potential, and not DFT (124 atoms): 23 s on one shared H100.", "rev-vdW-DF2 force constants of an adsorbate by finite differences in our DFT code, 6 runs (124 atoms): 725 to 1,149 s each on 16 vCPUs (AMD EPYC, Intel Xeon)."]}